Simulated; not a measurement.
{"formula": "Rb3Ag2NpBr9", "space_group": "P-3m1", "property": "Bader charges", "method": {"name": "r²SCAN+U (U = 1 eV on Np), with Bader's analysis of the density", "program": "our DFT code", "known_error": "In our tests on over 100 crystals, our DFT code's and VASP's mean charges of an element differed by 0.01 e in the median, and by about 0.3 e at most, in perchlorates, where our DFT code's match a calculation with all the electrons."}, "notes": ["A Bader charge is not an oxidation state: in a salt it's usually smaller, and in an alloy it also counts how the atoms share the space.", "Our own script averages the atoms' charges, and gives any maximum of the density on a bond between two like atoms of a non-metal or metalloid to those atoms.", "The values leave out spin–orbit coupling.", "The remaining notes are on the crystal's structure and ground state.", "The ground state's moments on neptunium are the spins alone, without the orbital moments that spin–orbit coupling brings. The real moments on neptunium, and their order, may be quite different, or they may vanish.", "r²SCAN+U can choose the wrong magnetic order, or give one to a crystal that really has none."], "caution": "The crystal's structure or ground state is in some doubt; see the notes after the results.", "values": {"mean_charges_e": {"Rb": 0.89, "Ag": 0.54, "Np": 2.13, "Br": -0.65}, "mean_basin_volumes_Å3": {"Rb": 32.8, "Ag": 19.5, "Np": 19.6, "Br": 40.6}}, "structure": {"cell": {"a": 7.907, "c": 9.84}, "sites": [["Rb", "1a", 0, 0, 0], ["Rb", "2d", "1/3", "2/3", 0.2693], ["Ag", "2d", "1/3", "2/3", 0.849], ["Np", "1b", 0, 0, 0.5], ["Br", "3e", 0.5, 0, 0], ["Br", "6i", 0.1649, 0.8351, 0.6638]], "relaxed_in": "r²SCAN+U (U = 1 eV on Np)", "starting_structure": "a calculated one from the Alexandria database"}, "ground_state": {"method": "r²SCAN+U", "program": "our DFT code", "energy_above_hull_meV_per_atom": 38, "magnetic_order": "antiferromagnetic"}, "notes_on_the_results": {"notes": ["The remaining notes are on the crystal's structure and ground state.", "The ground state's band edges weren't searched for again with spin–orbit coupling, so its gap with that may be too wide."]}, "run_times": {"this_property": ["Our DFT code, r²SCAN+U single point with Bader charges (30 atoms, 72 k-points, spin-polarised): 2.2 min on 16 vCPUs (Intel Xeon)."]}}